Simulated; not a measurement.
{"material": "amorphous SiO₂/largely crystalline HfO₂ with an oxide layer of 75% Lu and 25% Sr", "family": "dipole layers between amorphous silica and largely crystalline hafnia", "design": {"dopant": "Lu", "codopant": "Sr", "share": 25}, "added_cations_1e14_per_cm2": {"Lu": 5.44, "Sr": 1.81}, "method": "Learned potentials made this structure. NEP89 quenched the two films, and PET-MAD relaxed them, and then, with every mass set to 25 u, melted the middle of the stack at 5000 K, held it at 3200 K for 4.5 ps, cooled it to 1400 K in 9 ps and then to 100 K, and relaxed it. r²SCAN at 500 eV (PAW, Γ point, dipole correction) then relaxed it for up to 12 steps, towards 0.12 eV/Å. Atoms tagged 0 stayed where the potentials put them, and those tagged 2 moved as one body. The undoped stacks' and crystalline oxides' values were calculated beforehand in the DFT code, with the same PAW files. A threshold shift is the vacuum step of a blank, which is the same stack with a layer of HfO₂, less this stack's.", "check_against_measurements": "This method missed its check: for six elements, differences between mean shifts were 0.32 V off, where 0.25 was allowed and predicting no change gives 0.44. That supports a large change's direction, and not its size. The other quantities are unchecked. No measured shift was compared for Lu. Measured with Sr alone, in other stacks: the most negative of five caps of unknown dose (Kirsch et al., Applied Physics Letters, 2008), whose shifts were 0.25 to 0.6 V in size (Sivasubramani et al., VLSI Symposium 2007).", "limits": "There is no silicon channel, gate metal or fixed charge, and the layer was put at the interface by hand. The potentials have no explicit long-range electrostatics. PET-MAD's energies favour large dipoles more than r²SCAN's do, so it probably exaggerates differences between layers. The slab's free faces can set its gap. The melt's height is fixed by an assumed volume for each oxide, which the added thickness mostly repeats.", "note": "This is one small glass. Its step scatters from glass to glass by 0.6 to 1.2 V, depending on the layer, so only the mean of many is a prediction. A state's shares are as the DFT code divides it among the atoms, and another division would give other shares.", "zero_of_the_shifts": "The blank only adds HfO₂ to HfO₂, which should shift nothing, yet its vacuum step lies 0.26 ± 0.05 V from that of the stack with no layer, for an unknown cause. So the zero of these shifts is unsure by about that much, and those from the blank were mostly more negative than the measured ones.", "threshold_shift_of_all_cells_V": {"mean": -0.418, "standard_error": 0.079, "cells": 126, "mean_from_the_stack_with_no_layer": -0.154}, "r2SCAN": {"vacuum_step_hafnia_less_silica_eV": -1.911, "slab_gap_eV": 3.958, "highest_filled_state_shares": {"O": 0.9, "Si": 0.03, "Hf": 0.0, "Lu": 0.07, "Sr": 0.0}, "lowest_empty_state_shares": {"O": 0.39, "Si": 0.0, "Hf": 0.6, "Lu": 0.01, "Sr": 0.0}, "threshold_shift_V": 0.856, "largest_force_left_eV_per_angstrom": 0.082, "dopants": {"Lu": {"effective_coordination_number": 5.21, "oxygen_bond_angstrom": 2.192, "share_of_its_oxygens_on_Si": 0.36, "share_of_its_oxygens_on_Hf": 0.68}, "Sr": {"effective_coordination_number": 5.53, "oxygen_bond_angstrom": 2.594, "share_of_its_oxygens_on_Si": 0.25, "share_of_its_oxygens_on_Hf": 0.75}}, "Si_O_Si_bridges": 43, "oxygens_on_one_Si": 10, "O_O_bonds": 0}, "structure_from_the_learned_potentials": {"cell_angstrom": [10.5, 10.5, 29.0], "elements": "O Si O O O Si Si Si Si O O Si O O Si O O Si O O O Si O O O O O Si Si Si O O O O O Si O Si O Si O O O Si Si O O O Si Si O O Si O Si O O O O O O Si O O Si O O O O O O Si Hf O O Hf O Hf O Hf O O Hf O Hf O O O O O Hf Hf Hf O O Hf O O O Hf O Hf O Hf O O O O Hf Hf Hf Hf O Hf O O O Hf O O O O O Hf O Hf O O O O Hf O O O O Hf O O O O O Hf O O Lu O Lu O O O O Lu O Sr Lu O O Lu O Sr O Lu O", "tags": "0001011010000111101011011110001101000101110000011001111010000110010101112222112111222211111122212211222211112211122221122121221111122111212222111111111111111111111", "positions_angstrom": [[9.705, 2.914, 5.268], [5.353, 4.503, 6.678], [2.316, 9.972, 5.792], [6.056, 3.711, 10.572], [0.91, 6.389, 7.608], [8.617, 5.77, 11.966], [5.815, 2.284, 13.717], [0.956, 6.766, 6.009], [2.098, 8.506, 11.051], [6.154, 0.969, 7.874], [7.594, 1.298, 5.706], [10.492, 2.656, 8.418], [0.578, 3.699, 7.322], [7.501, 8.578, 10.251], [4.785, 2.763, 10.924], [1.659, 7.387, 9.953], [2.083, 9.941, 10.212], [9.18, 1.547, 6.044], [5.4, 10.014, 9.957], [6.654, 5.392, 6.299], [0.9, 3.808, 11.866], [4.466, 8.641, 12.86], [1.204, 1.643, 8.796], [9.145, 9.937, 12.961], [5.936, 9.289, 12.41], [5.293, 1.954, 12.231], [8.776, 4.146, 11.933], [7.882, 5.614, 7.304], [3.874, 9.891, 6.329], [2.011, 6.292, 8.794], [7.221, 6.153, 12.588], [6.285, 6.284, 9.847], [5.508, 2.968, 6.161], [2.387, 5.699, 12.45], [10.183, 0.298, 5.695], [0.75, 9.684, 6.258], [4.953, 0.424, 5.626], [7.662, 7.131, 9.606], [9.308, 1.839, 7.643], [2.262, 4.615, 11.294], [10.063, 10.439, 10.238], [3.492, 3.578, 11.383], [0.666, 5.363, 5.186], [6.073, 1.426, 6.308], [3.725, 6.947, 6.491], [9.153, 5.271, 6.46], [5.13, 4.514, 8.299], [2.093, 4.928, 9.684], [9.957, 3.23, 11.355], [10.303, 4.247, 6.001], [4.221, 5.457, 6.034], [9.909, 3.3, 9.755], [0.911, 0.057, 9.281], [7.628, 0.447, 11.142], [6.295, 4.739, 9.377], [3.804, 10.355, 7.893], [9.769, 1.785, 12.007], [2.442, 7.147, 5.555], [4.506, 8.368, 6.254], [0.769, 9.697, 7.891], [0.193, 8.203, 5.792], [6.601, 9.712, 10.966], [1.136, 8.557, 12.327], [7.91, 7.113, 7.955], [4.909, 0.551, 8.843], [3.651, 8.245, 11.53], [7.689, 4.542, 8.526], [4.383, 1.837, 9.67], [3.37, 6.848, 8.088], [0.593, 6.853, 15.321], [8.837, 6.386, 10.456], [9.202, 0.323, 11.592], [0.982, 6.665, 23.376], [0.974, 2.663, 21.808], [0.982, 5.188, 21.992], [4.48, 1.411, 23.388], [9.823, 4.024, 20.216], [3.143, 0.549, 14.997], [2.732, 5.514, 23.808], [1.068, 4.974, 19.658], [6.351, 9.074, 20.104], [0.693, 1.423, 17.958], [6.23, 4.074, 22.282], [6.232, 0.263, 23.814], [0.978, 1.408, 23.388], [7.978, 10.442, 21.994], [0.811, 9.344, 17.961], [2.677, 3.859, 20.111], [4.642, 8.292, 18.073], [7.084, 1.364, 14.078], [6.459, 5.207, 17.692], [4.43, 3.144, 19.135], [7.981, 6.664, 23.378], [4.477, 7.912, 21.8], [0.98, 10.443, 21.986], [1.252, 2.995, 16.49], [2.729, 2.705, 23.762], [7.975, 2.664, 21.802], [4.546, 1.891, 14.721], [2.462, 0.361, 18.351], [6.233, 7.954, 23.756], [7.98, 1.413, 23.386], [4.481, 10.439, 21.999], [2.73, 4.073, 22.286], [4.512, 5.123, 18.675], [6.162, 10.103, 16.235], [9.695, 9.261, 20.124], [5.765, 3.268, 17.423], [6.23, 9.326, 22.284], [9.729, 9.329, 22.272], [8.062, 7.925, 19.667], [7.633, 10.066, 14.897], [3.079, 2.538, 17.501], [4.481, 6.659, 23.383], [2.724, 7.957, 23.753], [9.723, 2.709, 23.764], [7.976, 7.914, 21.793], [0.937, 8.232, 19.619], [9.979, 6.772, 19.043], [9.731, 5.519, 23.806], [4.48, 5.188, 21.993], [8.295, 1.298, 18.807], [9.731, 7.96, 23.743], [5.797, 9.851, 18.205], [4.477, 2.66, 21.803], [2.729, 9.325, 22.278], [4.506, 0.848, 18.859], [2.239, 6.668, 19.563], [2.496, 9.552, 19.982], [1.512, 1.557, 15.087], [8.141, 3.045, 19.643], [9.732, 0.265, 23.804], [6.23, 5.513, 23.806], [6.728, 6.501, 19.237], [3.088, 10.045, 16.677], [9.556, 0.003, 17.962], [2.726, 0.262, 23.807], [8.068, 8.165, 14.703], [7.98, 5.192, 21.991], [0.982, 7.914, 21.79], [6.227, 2.705, 23.757], [9.728, 4.076, 22.287], [6.254, 3.629, 20.078], [2.396, 4.309, 15.389], [9.818, 5.799, 16.804], [7.968, 9.098, 18.053], [10.163, 8.157, 13.706], [4.784, 7.553, 14.008], [9.016, 0.37, 16.084], [8.27, 4.178, 18.03], [5.185, 5.76, 16.137], [0.973, 5.154, 13.951], [10.203, 3.992, 15.524], [3.368, 7.453, 16.035], [6.617, 6.509, 14.508], [6.072, 3.779, 14.3], [7.782, 5.766, 16.192], [4.387, 3.806, 15.822], [3.533, 9.738, 13.647], [8.056, 2.91, 15.81], [0.869, 4.58, 17.799], [4.52, 6.999, 19.727], [9.842, 6.247, 12.923]]}, "structure_after_r2SCAN": {"cell_angstrom": [10.5, 10.5, 29.0], "elements": "O Si O O O Si Si Si Si O O Si O O Si O O Si O O O Si O O O O O Si Si Si O O O O O Si O Si O Si O O O Si Si O O O Si Si O O Si O Si O O O O O O Si O O Si O O O O O O Si Hf O O Hf O Hf O Hf O O Hf O Hf O O O O O Hf Hf Hf O O Hf O O O Hf O Hf O Hf O O O O Hf Hf Hf Hf O Hf O O O Hf O O O O O Hf O Hf O O O O Hf O O O O Hf O O O O O Hf O O Lu O Lu O O O O Lu O Sr Lu O O Lu O Sr O Lu O", "tags": "0001011010000111101011011110001101000101110000011001111010000110010101112222112111222211111122212211222211112211122221122121221111122111212222111111111111111111111", "positions_angstrom": [[9.705, 2.914, 5.268], [5.353, 4.503, 6.678], [2.316, 9.972, 5.792], [6.048, 3.74, 10.567], [0.91, 6.389, 7.608], [8.74, 5.872, 11.927], [6.031, 2.399, 13.549], [0.956, 6.766, 6.009], [2.225, 8.518, 10.981], [6.154, 0.969, 7.874], [7.594, 1.298, 5.706], [10.492, 2.656, 8.418], [0.578, 3.699, 7.322], [7.606, 8.618, 10.178], [4.808, 2.749, 10.885], [1.676, 7.386, 9.95], [2.174, 9.95, 10.146], [9.18, 1.547, 6.044], [5.458, 10.032, 9.937], [6.654, 5.392, 6.299], [0.953, 3.933, 11.837], [4.562, 8.782, 12.71], [1.204, 1.643, 8.796], [9.282, 10.06, 12.874], [6.097, 9.303, 12.324], [5.374, 1.925, 12.155], [8.847, 4.24, 11.952], [7.882, 5.614, 7.304], [3.874, 9.891, 6.329], [2.011, 6.292, 8.794], [7.365, 6.346, 12.527], [6.334, 6.301, 9.865], [5.508, 2.968, 6.161], [2.595, 5.77, 12.262], [10.183, 0.298, 5.695], [0.75, 9.684, 6.258], [4.953, 0.424, 5.626], [7.712, 7.144, 9.591], [9.308, 1.839, 7.643], [2.352, 4.617, 11.208], [10.141, 10.452, 10.21], [3.482, 3.486, 11.374], [0.666, 5.363, 5.186], [6.073, 1.426, 6.308], [3.725, 6.947, 6.491], [9.153, 5.271, 6.46], [5.13, 4.514, 8.299], [2.146, 4.899, 9.613], [10.019, 3.333, 11.334], [10.303, 4.247, 6.001], [4.221, 5.457, 6.034], [9.938, 3.364, 9.735], [0.973, 0.061, 9.254], [7.717, 0.513, 11.04], [6.299, 4.763, 9.372], [3.804, 10.355, 7.893], [9.857, 1.872, 11.945], [2.442, 7.147, 5.555], [4.506, 8.368, 6.254], [0.769, 9.697, 7.891], [0.193, 8.203, 5.792], [6.714, 9.755, 10.879], [1.324, 8.616, 12.297], [7.91, 7.113, 7.955], [4.909, 0.551, 8.843], [3.792, 8.247, 11.395], [7.689, 4.542, 8.526], [4.378, 1.844, 9.634], [3.37, 6.848, 8.088], [0.854, 7.078, 15.184], [8.926, 6.407, 10.389], [9.282, 0.427, 11.503], [1.422, 7.03, 23.074], [1.413, 3.028, 21.506], [1.421, 5.553, 21.69], [4.919, 1.776, 23.087], [10.244, 4.373, 19.926], [3.352, 0.773, 14.678], [3.171, 5.879, 23.507], [1.496, 5.314, 19.378], [6.786, 9.422, 19.838], [1.056, 1.722, 17.734], [6.669, 4.439, 21.98], [6.671, 0.628, 23.513], [1.418, 1.773, 23.086], [8.417, 10.806, 21.692], [1.21, 9.638, 17.647], [3.081, 4.2, 19.85], [5.028, 8.61, 17.82], [7.378, 1.574, 13.837], [6.795, 5.461, 17.478], [4.826, 3.419, 18.922], [8.42, 7.029, 23.077], [4.916, 8.276, 21.499], [1.419, 10.808, 21.685], [1.568, 3.258, 16.29], [3.168, 3.07, 23.461], [8.415, 3.029, 21.501], [4.857, 2.012, 14.663], [2.877, 0.704, 18.055], [6.672, 8.319, 23.454], [8.419, 1.777, 23.085], [4.92, 10.804, 21.698], [3.169, 4.437, 21.985], [4.9, 5.414, 18.483], [6.526, 10.462, 16.04], [10.116, 9.614, 19.826], [6.116, 3.531, 17.2], [6.669, 9.691, 21.982], [10.168, 9.694, 21.971], [8.487, 8.243, 19.374], [7.996, 10.353, 14.733], [3.409, 2.819, 17.332], [4.92, 7.024, 23.082], [3.163, 8.322, 23.452], [10.162, 3.073, 23.463], [8.415, 8.279, 21.492], [1.353, 8.584, 19.313], [10.344, 7.119, 18.779], [10.17, 5.884, 23.504], [4.919, 5.553, 21.691], [8.703, 1.606, 18.553], [10.17, 8.324, 23.442], [6.184, 10.167, 17.965], [4.916, 3.025, 21.502], [3.168, 9.69, 21.977], [4.904, 1.167, 18.615], [2.652, 7.019, 19.197], [2.896, 9.899, 19.699], [1.789, 1.87, 14.849], [8.576, 3.354, 19.367], [10.171, 0.629, 23.502], [6.67, 5.877, 23.505], [7.133, 6.837, 18.948], [3.429, 10.337, 16.386], [9.951, 0.31, 17.696], [3.165, 0.627, 23.506], [8.293, 8.411, 14.652], [8.419, 5.556, 21.689], [1.422, 8.278, 21.488], [6.666, 3.07, 23.456], [10.168, 4.441, 21.986], [6.698, 3.966, 19.785], [2.718, 4.586, 15.213], [10.068, 6.03, 16.646], [8.37, 9.402, 17.77], [10.315, 8.273, 13.631], [4.796, 7.79, 13.962], [9.414, 0.69, 15.831], [8.664, 4.49, 17.766], [5.458, 6.002, 15.976], [1.232, 5.371, 13.818], [10.508, 4.224, 15.348], [3.496, 7.579, 16.018], [6.773, 6.898, 14.398], [6.252, 3.928, 14.029], [8.05, 5.942, 15.894], [4.701, 4.03, 15.612], [3.672, 10.032, 13.261], [8.335, 3.253, 15.459], [1.237, 4.898, 17.548], [4.939, 7.318, 19.464], [9.994, 6.365, 12.838]]}, "run_times": ["melt and quench of 2 cells with the learned potential PET-MAD, 64 runs (163 atoms): 2,035 to 5,457 s each on 4 vCPUs (AMD EPYC, Intel Xeon).", "r²SCAN relaxation, 127 runs (163 atoms): 138 to 1,285 s each on 16 vCPUs (AMD EPYC, Intel Xeon).", "HSE06 single point, 4 runs (163 atoms): 678 to 1,212 s each on 16 vCPUs (Intel Xeon)."]}